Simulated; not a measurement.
{"material": "amorphous Si₇₈La₂₂ oxide", "nominal_atomic_percent": {"La": 7.61, "O": 65.4, "Si": 26.99}, "how_its_cells_were_made": "The learned potential PET-MAD-S 1.6 cooled 6 melts of about 103 atoms (starting temperature 3800 to 4300 K) at 84 to 94 K/ps, with its pressure corrected to DFT's, to 45% of their starting temperature, and then to 300 K in a few ps. VASP, in r²SCAN+rVV10 without spin, then relaxed each glass's atoms and volume at 0 K. Springs kept the hot anions from pairing. So fast a quench leaves more disorder than a real glass has, and the composition may really crystallise or unmix.", "cells": 6, "density": {"method": "The volume that VASP's r²SCAN+rVV10 gave after the learned potential's quench.", "known_error": "It was 4% from the measured density (root mean square) in 45 oxide glasses and dense films.", "g_per_cm3": 3.32}, "thermal_conductivity": {"method": "Calculated by the harmonic theory of Allen and Feldman, in r²SCAN+rVV10 without spin, by our plane-wave PAW DFT code. That relaxed each cell's atoms again at its volume, to 0.003 eV/Å, and found its force constants by perturbation theory, at 500 eV and Γ. They were interpolated to 4×4×4 wavevectors, with the long-ranged forces of the Born charges. A mode's diffusivity sums its couplings to the others by the heat flux, and we gave that sum's delta function a Gaussian's standard deviation of 1.3 to 1.4 meV, which is four spacings of the lower half of the modes. The modes have Bose–Einstein statistics, and the structure is frozen at every temperature. Anharmonicity, the long free paths of sound waves, any electrons' heat and a film's interfaces are left out.", "known_error": "It usually reads low, and it failed its check on films. For about 55 bulk oxide glasses at room temperature, it gave a median 0.8 of the measured value, and 0.65 to 1.1 for eight in ten. About a quarter of those were measured as diffusivities, which we multiplied by our own heat capacities. For 19 oxide and nitride films the median was 0.8 too, but that range was 0.5 to 1.6, and it predicted the changes between one laboratory's films no better than assuming none. In–Zn and In–Ga–Zn oxides read 0.45 to 0.75, and no oxide of Hf or Zr could be checked. Other temperatures are nearly unchecked, and the cold values can be much lower still, as Si₃N₄'s was at 100 K.", "numerical_tests": "In tests on three to fourteen oxide cells each, other k-points, a higher cutoff or HSE06 moved the value at 300 K by under 2%. Twice the atoms moved Al₂O₃'s by 2%, and SiO₂'s by −1 ± 8%. VASP's force constants, with our own sum, agreed within 3% in two cells.", "at_300_k_w_per_m_k": 0.698, "its_standard_error_over_the_cells": 0.01, "by_cell_at_300_k_w_per_m_k": {"1": 0.718, "2": 0.673, "3": 0.718, "4": 0.668, "5": 0.69, "6": 0.723}, "thermal_diffusivity_at_300_k_mm2_per_s": 0.381, "by_temperature_w_per_m_k": {"100 K": 0.358, "150 K": 0.487, "200 K": 0.58, "250 K": 0.647, "300 K": 0.698, "400 K": 0.77, "500 K": 0.815, "600 K": 0.845}}, "minimum_thermal_conductivity": {"method": "Cahill and Pohl's formula, for comparison, with the speeds of sound from Voigt's averages of VASP's r²SCAN+rVV10 elastic constants. For those a learned potential proposed how the ions follow a strain.", "known_error": "For about 75 oxides and nitrides, the value at 300 K was a median 1.0 times the measured one, and 0.7 to 1.6 for eight in ten. Such cells' Young's moduli average about a fifth under the measured ones, so the speeds are probably a tenth low.", "longitudinal_and_transverse_speeds_km_per_s": [5.02, 2.83], "at_300_k_w_per_m_k": 0.9, "at_high_temperature_w_per_m_k": 1.0}, "thermodynamics": {"method": "Our harmonic sums over the same r²SCAN+rVV10 modes of our DFT code, at constant volume.", "known_error": "They weren't checked against measurements. They leave out anharmonicity, expansion, the glass transition and the configurational entropy.", "heat_capacity_j_per_g_k": {"100 K": 0.222, "150 K": 0.331, "200 K": 0.419, "250 K": 0.492, "300 K": 0.552, "400 K": 0.642, "500 K": 0.702, "600 K": 0.742}, "vibrational_entropy_at_300_k_j_per_k_and_mole_of_atoms": 16.5, "zero_point_energy_mev_per_atom": 93.8}, "vibrations": {"method": "Our sums over the same harmonic r²SCAN+rVV10 modes and Allen–Feldman diffusivities of our DFT code, with the cells pooled. A participation ratio is 1 where all atoms share a mode's energy equally.", "known_error": "They weren't checked against measurements. In four cells of various glasses, VASP's wavenumbers agreed within about 5 cm⁻¹ (root mean square). So small a cell describes the lowest band poorly, and overstates a localised mode's participation ratio.", "columns": ["per cent of the modes", "their mean diffusivity in mm²/s", "per cent of the conductivity at 300 K", "their mean participation ratio at Γ", "per cent of the infrared intensity at Γ, by the Born charges of every cell"], "by_wavenumber_per_cm": {"0 to 100": [8.5, 0.639, 22.1, 0.22, 0.6], "100 to 200": [14.4, 0.465, 26.5, 0.38, 3.0], "200 to 300": [12.3, 0.363, 16.3, 0.43, 3.2], "300 to 400": [12.4, 0.342, 13.8, 0.43, 6.0], "400 to 500": [12.2, 0.332, 11.5, 0.44, 10.9], "500 to 600": [5.9, 0.209, 3.0, 0.35, 3.1], "600 to 700": [4.5, 0.221, 1.9, 0.3, 3.0], "700 to 800": [5.5, 0.201, 1.7, 0.26, 4.3], "800 to 900": [4.0, 0.092, 0.5, 0.14, 7.3], "900 to 1000": [6.8, 0.124, 0.8, 0.14, 21.2], "1000 to 1100": [8.1, 0.217, 1.2, 0.2, 26.0], "1100 to 1200": [4.9, 0.25, 0.6, 0.14, 10.4], "1200 to 1300": [0.6, 0.152, 0.0, 0.04, 1.0]}}, "dielectric_response": {"method": "Perturbation theory in r²SCAN+rVV10 by our DFT code, on a shifted 2×2×2 mesh, with the ions' part from the harmonic modes at Γ. One soft mode can dominate that part in a cell, so these are medians over every cell.", "known_error": "These weren't themselves checked against measurements. In 356 oxide cells both constants were a median 2% above those of a method in VASP, whose static constant erred by about 25% against measured oxides. That one was 1.6 to 1.8 times too high for five of nine films with much La or Zr, and only 0.4 to 0.6 of the four highest measured constants, those of Nb₂O₅, SrTa₂O₆, LaLuO₃ and a bismuth borate.", "electronic_dielectric_constant": 2.64, "static_dielectric_constant": 7.73, "mean_born_charges_e": {"La": 3.87, "O": -1.8, "Si": 3.27}}, "run_times": ["r²SCAN+rVV10 relaxation, perturbation theory with a field and Allen–Feldman sums in our DFT code, 6 runs (101 to 104 atoms): 442 to 561 s each on 16 vCPUs (AMD EPYC)."]}